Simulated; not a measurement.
{"formula": "CaRh6Ge3Sb", "space_group": "P-6m2", "property": "Bader charges", "method": {"name": "r²SCAN, with Bader's analysis of the density", "program": "our DFT code", "known_error": "In our tests on over 100 crystals, our DFT code's and VASP's mean charges of an element differed by 0.01 e in the median, and by about 0.3 e at most, in perchlorates, where our DFT code's match a calculation with all the electrons."}, "notes": ["Sites are numbered by element in the order of the structure's list, and are given only where an element's atoms differ by 0.05 e or more.", "A Bader charge is not an oxidation state: in a salt it's usually smaller, and in an alloy it also counts how the atoms share the space.", "Our own script averages the atoms' charges, and gives any maximum of the density on a bond between two like atoms of a non-metal or metalloid to those atoms.", "Electrons between the atoms, as in an electride, count as an atom's unless the density has a maximum there.", "The values leave out spin–orbit coupling."], "structure": {"cell": {"a": 7.306, "c": 3.84}, "sites": [["Ca", "1a", 0, 0, 0], ["Rh", "3j", 0.5378, 0.4622, 0], ["Rh", "3k", 0.1927, 0.8073, 0.5], ["Ge", "3k", 0.8026, 0.1974, 0.5], ["Sb", "1c", "1/3", "2/3", 0]], "relaxed_in": "r²SCAN", "starting_structure": "a calculated one, made by putting other elements into a structure from the Materials Project or the Crystallography Open Database and relaxing it with the learned potential PET-OMat"}, "values": {"mean_charges_e": {"Ca": 1.42, "Rh": -0.47, "Ge": 0.24, "Sb": 0.68}, "charges_of_unlike_sites_e": {"Rh1": -0.39, "Rh2": -0.55}, "mean_basin_volumes_Å3": {"Ca": 13.0, "Rh": 17.6, "Ge": 14.7, "Sb": 15.0}}, "ground_state": {"method": "r²SCAN", "program": "our DFT code", "energy_above_hull_meV_per_atom": 22, "magnetic_order": "none"}, "run_times": {"this_property": ["Our DFT code, r²SCAN single point with Bader charges (11 atoms, 637 k-points): 55 s on 4 vCPUs (AMD EPYC)."]}}